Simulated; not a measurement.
{"formula": "Rb2Y2NpO6", "space_group": "C2/m", "property": "relaxed structure and formation energy", "method": {"name": "r²SCAN", "program": "dft", "known_error": "On compounds of Pa to Cm in our tests, with or without rVV10, it missed over 50 measured formation enthalpies by 0.07 to 0.08 eV per atom and 147 volumes by 2.2% on average."}, "notes": ["A learned potential took the relaxation's first steps, and DFT finished it. No distortion of lower symmetry was looked for, except any that an order of spins or orbitals brings, so the crystal may be unstable against one.", "The values with spin–orbit coupling rest on a further run, with no atom moved and the spins started along c. All the others leave it out. With Pa to Cm we haven't tested the coupling's effect on the formation energy against measurement, and it can differ much between functionals and between programs.", "The hull is built from a list of measured and predicted phases of these elements, in the same method. Most of those were relaxed by a learned potential and then loosely by DFT, which in a few left the potential's cell as it was.", "In our tests the cohesive energies of 22 transition metals missed by 0.4 eV per atom on average, and a compound carries its elements' errors in proportion.", "In our tests the cohesive energies of Th to Cm missed by up to 1 eV per atom.", "A label such as O1 counts that element's sites, in the structure's order.", "The formation energy is relative to bcc Rb, hcp Y (ferromagnetic in r²SCAN, unlike the real metal; the moments lower that metal by about 40 meV per Y atom), α-Np and O₂ molecules.", "Our list of phases has no other structure of this formula, so none was compared.", "A partly filled 5f shell has several states in r²SCAN, and a calculation can end in one that is up to 0.1 eV per atom above the lowest, with another gap and another ranking of the magnetic orders.", "The moments on neptunium are the spins alone, without the orbital moment, which opposes the spin and is usually as large or larger. The real moments on neptunium, and their order, may be quite different, or they may vanish.", "Neptunium has no stable isotope, so this crystal is radioactive.", "Its gap is called direct or indirect in the zone of the magnetic cell, which is twice as large as the crystal's primitive cell and folds its bands. r²SCAN puts the filled 5f levels of neptunium too high and the empty ones too low, so the real gap may be much wider than r²SCAN's, as it was by 1.5 to 2 eV in our tests of three dioxides.", "With spin–orbit coupling a gap in r²SCAN is usually too narrow, so it needn't be nearer the real one than the gap without.", "r²SCAN can choose the wrong magnetic order, or give one to a crystal that really has none."], "caution": "Some of these results are doubtful; see the notes after them.", "values": {"formation_energy_eV_per_atom": -3.127, "energy_above_hull_meV_per_atom": 29, "cohesive_energy_eV_per_atom": 5.96, "band_gap_eV": 1.61, "gap_is_direct": false, "least_direct_gap_eV": 1.62, "density_g_per_cm3": 5.44, "volume_Å3_per_atom": 18.93, "magnetic_order": "antiferromagnetic", "kind_of_order_is_decided_in_this_method": false, "net_moment_μB_per_formula_unit": 0.0, "formation_energy_with_spin_orbit_eV_per_atom": -3.127, "band_gap_with_spin_orbit_eV": 1.48, "dimensions_of_bonding": 3, "is_polar": false, "nearest_neighbours_Å": {"Np–O": 2.23, "Y–O": 2.27, "Rb–O": 2.98}, "neighbours": {"Rb": "6 O at 2.98 Å", "Y": "6 O (2 at 2.27, 2 at 2.31 and 2 at 2.32 Å) [YO₆ octahedron, angles 80 to 101°]", "Np": "6 O (2 at 2.23 and 4 at 2.28 Å) [NpO₆ octahedron, angles 80 to 100°]", "O1": "1 Np at 2.23 Å, 2 Y at 2.31 Å and 2 Rb at 2.98 Å", "O2": "2 Y at 2.27 and 2.32 Å, 1 Np at 2.28 Å and 2 Rb at 2.98 Å"}, "shortest_distances_of_other_pairs_Å": {"Y–Y": 3.46, "Rb–Rb": 3.46, "Y–Np": 3.48, "Rb–Y": 3.86, "Rb–Np": 3.88}, "lowest_mixture_of_other_formulas": [{"formula": "RbYO2", "space_group": "P6_3/mmc", "share_of_atoms": 0.727, "formation_energy_eV_per_atom": -2.957, "structure_is_by_analogy": true}, {"formula": "NpO2", "space_group": "Fm-3m", "share_of_atoms": 0.273, "formation_energy_eV_per_atom": -3.689, "structure_is_from": "the Materials Project"}], "energy_above_that_mixture_meV_per_atom": 29}, "structure": {"cell": {"a": 6.033, "b": 10.434, "c": 6.925, "beta": 107.14}, "sites": [["Rb", "4g", 0, 0.1688, 0], ["Y", "4h", 0, 0.3344, 0.5], ["Np", "2c", 0, 0, 0.5], ["O", "4i", 0.2674, 0, 0.3352], ["O", "8j", 0.2171, 0.1676, 0.6652]], "relaxed_in": "r²SCAN", "before_relaxation": {"source": "a calculated one from the Alexandria database", "space_group": "C2/m", "cell": {"a": 6.056, "b": 10.494, "c": 6.992, "beta": 106.94}, "sites": [["Rb", "4g", 0, 0.1685, 0], ["Y", "4h", 0, 0.3338, 0.5], ["Np", "2c", 0, 0, 0.5], ["O", "4i", 0.2635, 0, 0.3367], ["O", "8j", 0.2158, 0.1664, 0.6654]]}}, "notes_on_the_results": {"notes": ["Through its 6 O, Y shares edges with 3 Y and 3 Np. Through its 6 O, Np shares edges with 6 Y. That count leaves out Rb.", "Its orders lie further apart than couplings of spins could put them, mostly by their fillings of the 5f orbitals, so the order is in doubt."]}, "run_times": {"relaxation_and_ground_state": ["The learned potential PET-OMat, first guess at the structure, which DFT may not use (11 atoms): 12 s on 4 vCPUs (Intel Xeon).", "r²SCAN single point, 10 runs: from 15 s (11 atoms, 30 k-points, light settings) to 95 s (22 atoms, 15 k-points, spin-polarised, light settings) on 4 vCPUs (Intel Xeon), summing to 7.5 min.", "r²SCAN single point, 4 runs (spin-polarised): from 49 s (11 atoms, 180 k-points) to 6.7 min (22 atoms, 90 k-points) on 16 vCPUs (Intel Xeon), summing to 11 min.", "r²SCAN relaxation (11 atoms, 48 k-points, spin-polarised, 7 steps): 45 s on 16 vCPUs (Intel Xeon).", "r²SCAN single point with band energies, 3 runs (22 atoms, spin-polarised): from 2.2 min (18 k-points, bands at 11 k-points) to 12 min (90 k-points, bands at 84 k-points) on 16 vCPUs, summing to 22 min.", "r²SCAN+SOC single point with band energies, 2 runs (22 atoms, 18 k-points): 4.1 min (bands at 11 k-points) and 29 min (with a search for the band edges over many further k-points) on 16 vCPUs (Intel Xeon).", "Together these used 18 vCPU-hours."]}}